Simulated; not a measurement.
{"formula": "CsCuInCl6", "space_group": "C2", "property": "refractive index and optical absorption", "method": {"name": "r²SCAN+rVV10 by independent particles, moved to HSE06's gap, without excitons, local fields, phonons or spin–orbit coupling", "program": "dft", "known_error": "We have no test on magnets, and in our tests on 54 other crystals with direct gaps over 1.2 eV, it missed the refractive index measured below the gap by 3% on average."}, "notes": ["Spin–orbit coupling, which is left out, may change the gap and this spectrum.", "The onsets share the error of HSE06's gap. In our tests on 44 magnetic insulators of 3d metals, HSE06 missed the measured gap, mostly an edge of absorption, by 0.7 eV on average, and was usually too wide.", "Coordinates of k are in the reciprocal axes of the conventional cell.", "The remaining notes are on the crystal's structure and ground state.", "Without a U, the gap in r²SCAN+rVV10 of a compound with moments on an open d shell can be several times too narrow.", "r²SCAN+rVV10 can choose the wrong magnetic order, or give one to a crystal that really has none."], "caution": "Some of these results are doubtful; see the notes after them.", "structure": {"cell": {"a": 6.729, "b": 10.6, "c": 7.775, "beta": 95.23}, "sites": [["Cs", "2a", 0, 0, 0], ["Cu", "2b", 0, 0.7034, 0.5], ["In", "2b", 0, 0.3573, 0.5], ["Cl", "4c", 0.129, 0.5481, 0.6814], ["Cl", "4c", 0.18, 0.2197, 0.7146], ["Cl", "4c", 0.1821, 0.854, 0.6594]], "relaxed_in": "r²SCAN+rVV10", "starting_structure": "a calculated one from the Alexandria database"}, "values": {"refractive_index_at_long_wavelengths": 1.68, "electronic_permittivity": 2.84, "refractive_index_at_589_nm": 1.72, "refractive_index_at_589_nm_by_polarisation": {"at 42° from a": 1.65, "at 47° from c": 1.74, "along b": 1.76}, "birefringence_at_long_wavelengths": 0.09, "birefringence_at_589_nm": 0.11, "abbe_number": 27, "onset_of_direct_absorption_at_1_per_μm_eV": 3.18, "onset_above_band_gap_eV": 0.25, "onset_of_direct_absorption_at_10_per_μm_eV": 4.08, "direct_absorption_at_589_nm_per_μm": 0, "efficiency_of_an_ideal_solar_cell_0.5_μm_thick_by_direct_absorption_percent": 1.0}, "ground_state": {"method": "r²SCAN+rVV10", "program": "dft", "energy_above_hull_meV_per_atom": 51, "magnetic_order": "ferromagnetic", "kind_of_order_is_decided_in_this_method": false}, "notes_on_the_results": {"notes": ["Every transition is moved up by 1.95 eV, which makes the least direct gap 3.17 eV, as in HSE06. The band gap in HSE06 is 2.93 eV, and without a phonon or the flip of a spin nothing is absorbed between the two.", "The transition across r²SCAN+rVV10's least direct gap, at a point near k = (0, 0.62, 0.5), is weak: its Kane energy 2|p|²/m is 0.02 eV, as a mean over polarisations. No transition at that point up to 3.0 eV higher has a mean Kane energy of 1 eV.", "Some polarisation reaches 1 per μm at 3.17 eV, but from 3.34 to 3.80 eV none does, and only at 3.90 eV do they all. The first polarisation lies at 14° from a and the last at 36° from c, 35° apart. In between, the strongest absorption falls back to 0.00 per μm, at 3.50 eV.", "Up to 10 eV, the mean ε₂, smoothed by 0.1 eV, has 6 peaks, of which the lowest in energy and the most prominent are 0.80 at 4.2 eV, 1.2 at 6.0 eV, 1.9 at 8.0 eV and 4.0 at 9.5 eV.", "Sunlight (AM1.5G) offers 2.3 mA/cm² above the band gap of 2.93 eV, of which a film 500 nm thick on a mirror, with no reflection at its front, absorbs 0.4 by direct transitions. With only the radiative loss of a perfect absorber with that gap, a film's efficiency would be 1.0%. That is as uncertain as the absorption near the edge.", "The shift exceeds the gap that it corrects, so the strength of the absorption near the edge is uncertain. Where that absorption is strong, the index is uncertain too, even at long wavelengths. In a magnet one shift for all transitions is crude, and those within an ion's own shell, which colour many such crystals, are missing.", "A weaker band lies below the main absorption, and the onset at 1 per μm may be either's.", "The remaining notes are on the crystal's structure and ground state.", "The magnetic order is undecided, since the lowest states are too close to rank with confidence."]}, "run_times": {"this_property": ["HSE06 single point with band energies (9 atoms, 24 k-points, bands at 4 k-points, spin-polarised): 41 s on 16 vCPUs (Intel Xeon).", "r²SCAN+rVV10 single point with independent-particle optics (9 atoms, 196 k-points, 91 bands, k·p interpolation between the k-points, spin-polarised): 93 s on 16 vCPUs (Intel Xeon).", "r²SCAN+rVV10 single point with independent-particle optics (9 atoms, 196 k-points, 1 k-point for the optics, 15 empty bands, spin-polarised): 82 s on 16 vCPUs (Intel Xeon).", "Together these used 58 vCPU-minutes."]}}